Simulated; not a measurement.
{"compound": "Mo(C5H4tBu)2Br2", "formula": "C18H26Br2Mo", "g_per_mol": 498.2, "ligands_with_charges_guessed_from_their_bond_lengths": {"C5H4tBu": "CC(C)(C)c1cc[cH-]c1, bound by 5 C", "Br": "[Br-], bound by 1 Br"}, "crystal": "The start is a measured structure (at 293 K, Shin et al., 2001, doi:10.1039/b100372k; COD 7010559). As it's used here, it's in P2_12_12 and is made of molecules, with 2 C18H26Br2Mo in a primitive cell.", "method": "Plane-wave PAW DFT in VASP 6.6.1, at 520 eV, without spin–orbit coupling. rev-vdW-DF2 relaxed the crystal, with its cell and in its starting symmetry unless a mode at Γ proved clearly unstable, and the free molecule. r²SCAN-D4, r²SCAN+rVV10 and, in all but the dearest crystals, PBE0-D4 are single points on those structures. The compound is taken to stay this crystal and to evaporate whole: melting, other crystal forms, the loss of a ligand and decomposition weren't calculated, so a value doesn't show that it can be sublimed. Each molecule is in a cube that keeps it over 9 Å from its images, with a dipole correction. The crystal's k-mesh is 3×2×2 for its energies, in a primitive cell of 7.0×10.3×12.4 Å. PBE0's exact exchange is cut off at 7 Å in both phases. No larger or smaller molecule was tried in the vapour. Every method shares rev-vdW-DF2's harmonic vibrations. The crystal has no thermal expansion or disorder, which overstates the entropy of sublimation and the pressure. The gas is ideal, with one conformer and any mirror image. Above its melting point the real pressure is the liquid's, which is lower. The vibrations come from finite differences, of 0.015 Å in the gas and 0.015 Å in the crystal, in a cell of 188 atoms at one k-point, with Phonopy and no dipole–dipole correction. Imaginary modes count as real, and none as under 8 cm⁻¹. By our own approximation, each group that can turn has a weak further spring, so that its entropy tends to a free rotor's and doesn't grow without limit.", "known_errors": ["In a check against measurements, rev-vdW-DF2 met our marks for enthalpies and temperatures, but missed our mark for changes between like compounds. They're mostly halides, carbonyls, cyclopentadienyls and β-diketonates, with no amide or alkoxide. Some vibrations, single points and gases' shapes were redone after its first scores.", "On 69 measured crystals the enthalpy's mean error was 13% in rev-vdW-DF2, 13% in r²SCAN-D4, 19% in r²SCAN+rVV10 and 11% in PBE0-D4, with biases of +8%, +3%, +17% and +3%. Part of that is the measurements', as two of one compound differ by 13% on average, in the 39 that have several. In rev-vdW-DF2 the change between 92 like pairs was off by 14 kJ/mol (81% of its mean size), with the right sign in 40 of the 53 changes of 10 kJ/mol or more.", "On 29, the kelvins at which a measured pressure is reached were off by 8%, 12%, 8% and 12%, in that order of methods, and the pressures by a mean 1.0, 1.6, 1.0 and 1.7 powers of ten. For the 16 metal-organics, hypothetical packings included, log10 of the calculated pressure over the measured one averaged +1.2, +1.9, +0.1 and +2.4, and 9 M(acac)3's entropies of sublimation were 12 to 20% too high, which r²SCAN+rVV10's high enthalpies offset.", "Hypothetical packings were off by 24% in 25 enthalpies and 15% in 6 temperatures, in rev-vdW-DF2. The worst temperature, ZrBr4's, was off by -44%.", "A second DFT program, our DFT code, repeated 44 early crystals' static energies on the same structures. It differed by a mean 1.5% in r²SCAN+rVV10, but was always lower in rev-vdW-DF2: by 4 to 7% for compounds with carbon, and by up to 18% for halides.", "In small crystals, 680 eV (six tested) or finer grids (five) moved the static energies by 0.6% at most. Another 3 Å on the least vacuum and the mesh's least repeat (eleven) moved them by up to 0.3%, or 2% in SbI3. A larger cell for the vibrations moved six crystals' entropies by up to 1.6%, and their lowest optical modes by up to 7%, but in 39 whose first cell had forces of over 0.04 eV/Å it moved the entropy by up to 6%, and in 17 of those a low mode by 10 to 58%. ", "For a random 30 early molecules of over 35 atoms, a longer search of the gas's shapes, from another seed, gained at most 0.6 kJ/mol (0.3% of the static energy). "], "spin": {"net_unpaired_electrons": "0", "about": "The lowest that was found in r²SCAN, for the molecule in its starting shape. It's held in both phases, with the crystal's molecules parallel.", "others_in_kJ_per_mol_above_it": {"2": 112}}, "sublimation": [{"change": "Mo(C5H4tBu)2Br2, crystal → Mo(C5H4tBu)2Br2, gas", "static_energy_kJ_per_mol": {"rev-vdW-DF2": 155.6, "r²SCAN-D4": 139.0, "r²SCAN+rVV10": 162.2, "PBE0-D4": 140.5, "range": "23.2 kJ/mol, 16% of their mean size"}, "enthalpy_at_298_K_kJ_per_mol": {"rev-vdW-DF2": 150.9, "r²SCAN-D4": 134.4, "r²SCAN+rVV10": 157.6, "PBE0-D4": 135.8, "range": "23.2 kJ/mol, 16% of their mean size"}, "entropy_at_298_K_and_1_bar_J_per_mol_K": 221, "zero_point_change_kJ_per_mol": -2.9}], "vapour_pressure_over_the_crystal": {"°C": [25, 225, 275, 325], "log10_Pa": {"r²SCAN-D4": [-7.0, 2.4, 3.6, 4.7], "r²SCAN+rVV10": [-11.1, -0.1, 1.4, 2.6], "PBE0-D4": [-7.3, 2.2, 3.5, 4.5]}, "K_at_which_it_is_133_Pa_(1_Torr)": {"rev-vdW-DF2": 551, "r²SCAN-D4": 490, "r²SCAN+rVV10": 576, "PBE0-D4": 495, "range": "86 K, 16% of their mean size"}}, "parts_of_the_first_static_energy_kJ_per_mol": {"parting_the_rigid_molecules_in_rev-vdW-DF2": 173.7, "their_relaxing_in_the_gas_in_rev-vdW-DF2": -18.1, "the_D4_term_of_r²SCAN-D4": 76.4, "the_D4_term_of_PBE0-D4": 124.7}, "in_rev-vdW-DF2": {"mean_bonds_Å": {"measured": {"Mo–Br": 2.65, "Mo–C": 2.333}, "relaxed_crystal": {"Mo–Br": 2.674, "Mo–C": 2.328}, "gas": {"Mo–Br": 2.639, "Mo–C": 2.323}}, "crystal": {"density_g_per_cm3": 1.859, "short_contacts_between_molecules_Å": {"Br···H": 2.61, "C···H": 2.76, "H···H": 2.24}, "lowest_optical_modes_at_Γ_cm-1": "14 23 30 33 42 49 56 57 60 61 66 73", "space_group": "P2_12_12", "hall_symbol": "P 2 2ab", "cell_Å_and_degrees": [10.301, 12.409, 6.963, 90.0, 90.0, 90.0], "fractional_sites": "Mo 0.0000 0.0000 0.8291; Br 0.8735 0.0917 0.1218; C 0.9724 0.3436 0.8918; C 0.8162 0.2499 0.6693; C 0.0125 0.3416 0.5384; C 0.9596 0.2751 0.7090; C 0.2180 0.0622 0.8005; C 0.1740 0.0315 0.6174; C 0.1354 0.1459 0.8702; C 0.0657 0.0991 0.5696; C 0.0416 0.1733 0.7233; H 0.9337 0.3011 0.0181; H 0.9175 0.4191 0.8717; H 0.0748 0.3650 0.9188; H 0.8045 0.2118 0.5272; H 0.7598 0.3254 0.6676; H 0.7758 0.1961 0.7802; H 0.0081 0.2958 0.4027; H 0.1139 0.3658 0.5647; H 0.9536 0.4152 0.5212; H 0.2967 0.0245 0.8798; H 0.2140 0.9686 0.5263; H 0.1436 0.1839 0.0103; H 0.0139 0.0966 0.4328"}, "gas": {"Mo(C5H4tBu)2Br2": {"search": "The learned potential OrbMol-v2 relaxed 48 shaken starts, with any groups turned, and no other isomer tried. DFT relaxed the shape that it has in the crystal's start, and the potential's lowest. The second ended lower, by 11.6 kJ/mol.", "ligand_atoms_at_bonding_distance": "Mo has 2 Br and 10 C", "dipole_D": 7.36, "symmetry_within_0.3_Å": {"symmetry_number": 2, "is_chiral": true}, "lowest_modes_cm-1": "37 37 54 62 85 98 99 130 150 152 163 186", "structure_Å": "Mo 0.008 0.005 -0.006; Br 2.094 -0.646 -1.485; Br 0.736 2.433 -0.739; C -0.680 -3.611 1.817; C 1.284 -3.212 3.311; C 1.631 -3.565 0.848; C -4.603 1.117 -0.704; C -2.907 2.760 0.155; C -3.673 0.863 1.602; C 0.703 -2.947 1.903; C -3.335 1.285 0.165; C 1.332 0.775 1.771; C -0.060 0.794 2.110; C -0.906 -0.506 -2.106; C -1.147 -1.556 -1.162; C 1.731 -0.565 1.564; C -0.486 -0.579 2.115; C -1.586 0.656 -1.678; C -2.007 -0.996 -0.156; C 0.620 -1.437 1.754; C -2.272 0.395 -0.456; H -1.126 -3.497 0.819; H -1.378 -3.204 2.566; H -0.582 -4.689 2.015; H 1.366 -4.297 3.490; H 0.641 -2.781 4.094; H 2.288 -2.771 3.412; H 2.654 -3.168 0.922; H 1.277 -3.355 -0.172; H 1.682 -4.656 0.992; H -5.422 1.735 -0.303; H -4.939 0.067 -0.718; H -4.413 1.429 -1.742; H -1.978 2.913 0.723; H -3.703 3.380 0.595; H -2.724 3.124 -0.867; H -4.503 1.479 1.980; H -2.820 1.005 2.281; H -3.996 -0.189 1.657; H 1.962 1.647 1.631; H -0.635 1.670 2.396; H -0.256 -0.569 -2.972; H -0.817 -2.586 -1.255; H 2.721 -0.870 1.239; H -1.467 -0.919 2.427; H -1.532 1.621 -2.173; H -2.456 -1.558 0.655"}}}, "run_times": ["r²SCAN single point on a molecule, to choose its spin, in VASP, 2 runs (47 atoms): 69 to 207 s each on 16 vCPUs (AMD EPYC).", "rev-vdW-DF2 relaxation of a crystal and its cell in VASP (94 atoms): 1,038 s on 16 vCPUs (Intel Xeon).", "rev-vdW-DF2 force constants of a crystal by finite differences in VASP, 3 runs (188 atoms): 4,047 to 4,218 s each on 16 vCPUs (AMD EPYC, Intel Xeon).", "phonons and free energies from the force constants, in Phonopy (94 atoms): 4 s on 4 vCPUs (AMD EPYC).", "single points on a crystal, up to r²SCAN+rVV10, in VASP (94 atoms): 425 s on 16 vCPUs (AMD EPYC).", "single points on a crystal, up to PBE0, in VASP (94 atoms): 2,365 s on 16 vCPUs (AMD EPYC).", "rev-vdW-DF2 single point on a molecule in its crystal's shape, in VASP (47 atoms): 134 s on 16 vCPUs (AMD EPYC).", "a search of a molecule's shapes, with the learned potential OrbMol-v2 (47 atoms): 463 s on 8 vCPUs (AMD EPYC).", "rev-vdW-DF2 relaxation of a molecule in VASP, 2 runs (47 atoms): 1,073 to 2,353 s each on 16 vCPUs (AMD EPYC).", "rev-vdW-DF2 force constants of a molecule by finite differences in VASP, 4 runs (47 atoms): 1,748 to 2,251 s each on 16 vCPUs (AMD EPYC).", "single points on a molecule, up to r²SCAN+rVV10, in VASP (47 atoms): 508 s on 16 vCPUs (Intel Xeon).", "single points on a molecule, up to PBE0, in VASP (47 atoms): 844 s on 16 vCPUs (AMD EPYC)."]}